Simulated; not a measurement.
{"reaction": "P(NEtMe)3 → P(NHMe)(NEtMe)2 + C2H4", "what": "Loss of an alkene from NEtMe in tris(ethylmethylamino)phosphine, in the gas", "ligands": {"NEtMe": "ethylmethylamido", "NHMe": "methylamido"}, "about": "Each species is calculated as one uncharged molecule in vacuum, in its lowest form found, whatever its form in a real solid, liquid or vapour. Molecules are chosen to fill series, and some have never been made.", "series": ["Loss of an alkene from NEtMe in M(NEtMe)3, in the gas", "Loss of an alkene from X in PX3, in the gas"], "method": {"program": "The DFT code, in Gaussian basis sets, with all electrons and scalar relativity (X2C).", "structures": "Shapes, conformers and spins were searched with the learned potential OrbMol-v2. The lowest few of each spin were then relaxed in PBE0-D3(BJ), which also gave the harmonic vibrations. That used x2c-TZVPPall on C and H, and the energies' basis on other atoms.", "energies": "Single points on those structures, each with a search for lower electronic states, in x2c-TZVPPall (quadruple zeta from K on) with added diffuse functions, and with no counterpoise correction. Open shells are unrestricted, and so is a singlet where that lowers it. Each species has the spin that is lowest in ωB97M-V, which is the main method. ωB97M(2) is a double hybrid.", "CCSD(T)": "On restricted Hartree–Fock orbitals, in x2c-TZVPPall, plus MP2's change on going to x2c-QZVPPall with added diffuse functions. Hf to Hg instead have cc-pwCVTZ-PP and cc-pwCVQZ-PP, with core potentials. The valence is correlated, with any shells just under it, and the rest is frozen. It isn't extrapolated to a complete basis.", "thermal_terms": "An ideal gas at 1 bar, of rigid rotors with PBE0-D3(BJ)'s unscaled harmonic vibrations. The entropy of modes under about 100 cm⁻¹ is damped by Grimme's formula. Only one conformer counts, so entropies and free energies of floppy molecules are rough. All the methods share these terms, and the spin–orbit shift.", "charges_and_bond_orders": "Intrinsic charges and spin populations come from the DFT code's own form of intrinsic atomic orbitals, and bond orders are Wiberg–Mayer indices in similar orbitals.", "spin_orbit_coupling": "Only degenerate radicals' first-order lowering is counted, from their PBE0 orbitals, or for a free atom from the DFT code's built-in PBE atom."}, "check_against_measurements": "This kind of step is unchecked, as the check had no such case. On 16 measured enthalpies of reductive elimination (of H2, CH4, SiH4 or a halogen, mostly from groups 13 and 14), ωB97M-V is off by a mean of 11 kJ/mol (3.7%), and passes the marks that were set beforehand.", "check_of_the_search": "Of 139 random reactions that were searched again, with 2.5 times the effort and other random starts, 0 of 263 species and 2 of 32 saddles came out over 4 kJ/mol lower. The largest fall in a barrier was 41 kJ/mol (13%). The reaction enthalpies moved by a mean of 0.1 kJ/mol (0.04%). That leaves out 1 whose repeat hadn't ended.", "products_less_reactants": {"enthalpy_at_298_K_kJ_per_mol": {"ωB97M-V": 77.0, "PBE0-D3(BJ)": 89.1, "r²SCAN-D4": 80.2, "ωB97M(2)": 79.0, "CCSD(T)": 73.6}, "agreement": "The 5 values agree on its sign. They span 16 kJ/mol, or 20% of ωB97M-V's.", "its_parts_kJ_per_mol": {"ωB97M-V electronic energy": 87.1, "spin–orbit shift": 0.0, "PBE0-D3(BJ) zero-point energy": -13.3, "heating to 298 K": 3.1}, "PBE0-D3(BJ)_entropy_at_298_K_J_per_mol_K": 168, "ωB97M-V_Gibbs_energy_at_1_bar_kJ_per_mol": {"298 K": 27, "500 K": -9, "700 K": -44}, "D3(BJ)_dispersion's_part_of_PBE0's_value_kJ_per_mol": 16.7}, "barrier": {"path": "One step, in the reactant's spin, in which a hydrogen moves from the alkyl group's second carbon to the ligand's donor atom, whose bond to that group breaks. No other mechanism was searched, and one may be faster.", "search": "It's the lowest found in 48 tries with the learned potential OrbMol-v2, refined in PBE0-D3(BJ). Only the potential's own saddle, which lies close by, was followed downhill to both sides.", "check_against_measurements": "This kind of step is unchecked, as the check had no such case. A check on 9 measured activation energies (of β-hydride elimination from alkyls of B, Al and Ga, and of the decay of SiH4, Si2H6 and GeH4) missed its marks, as only 5 gave a saddle in PBE0. With ωB97M-V added for such saddles, 9 of the same cases give one, and ωB97M-V is off by a mean of 10 kJ/mol (6.3%), and most on Si2H6, whose saddle lies under its products. Its changes between like molecules are 83% off, and too few are clear for a verdict.", "from_the_separate_reactants_to_the_saddle_without_tunnelling": {"enthalpy_at_298_K_kJ_per_mol": {"ωB97M-V": 271.2, "PBE0-D3(BJ)": 267.8, "r²SCAN-D4": 261.7, "ωB97M(2)": 272.7, "CCSD(T)": 271.0}, "agreement": "The 5 values agree on its sign. They span 11 kJ/mol, or 4% of ωB97M-V's.", "its_parts_kJ_per_mol": {"ωB97M-V electronic energy": 285.0, "spin–orbit shift": 0.0, "PBE0-D3(BJ) zero-point energy": -12.9, "heating to 298 K": -0.9}, "PBE0-D3(BJ)_entropy_at_298_K_J_per_mol_K": -9, "ωB97M-V_Gibbs_energy_at_1_bar_kJ_per_mol": {"298 K": 274, "500 K": 275, "700 K": 276}, "D3(BJ)_dispersion's_part_of_PBE0's_value_kJ_per_mol": -4.6}, "saddle_in_PBE0-D3(BJ)": {"imaginary_wavenumber_cm⁻¹": 603, "breaking": [{"bond": "C–H", "length_Å": 1.802, "order": 0.24}, {"bond": "N–C", "length_Å": 1.559, "order": 0.84}], "forming": [{"bond": "N–H", "length_Å": 1.109, "order": 0.61}], "moving_hydrogen's_intrinsic_charge_e": 0.27, "centre's_intrinsic_charge_e": 0.9, "atoms_Å": "P 0.000 0.000 0.000; C -2.667 1.520 -2.424; C -1.205 1.287 -2.286; N -1.176 0.020 -1.377; C -1.124 -1.204 -2.185; H -2.251 0.244 -1.222; H -2.994 2.509 -2.110; H -3.079 1.267 -3.400; H -0.671 2.062 -1.737; H -0.627 1.031 -3.178; H -0.165 -1.275 -2.697; H -1.933 -1.147 -2.915; H -1.261 -2.077 -1.550; C 0.164 -1.469 3.171; C 0.108 -1.996 1.745; N -0.757 -1.240 0.852; C -2.168 -1.350 1.148; H 0.534 -0.442 3.188; H 0.832 -2.084 3.777; H -0.819 -1.484 3.645; H -0.234 -3.037 1.747; H 1.112 -1.992 1.315; H -2.424 -2.404 1.289; H -2.466 -0.809 2.053; H -2.774 -0.973 0.323; C -1.918 2.150 2.509; C -1.677 1.994 1.018; N -0.358 1.479 0.696; C 0.724 2.429 0.838; H -1.215 2.853 2.960; H -2.926 2.528 2.691; H -1.811 1.193 3.023; H -2.435 1.345 0.579; H -1.805 2.962 0.517; H 0.560 3.312 0.208; H 0.831 2.767 1.873; H 1.663 1.964 0.537"}}, "rates": {"method": "Transition-state theory for this one path, with no tunnelling or recrossing. It's capped where the step or its reverse would outrun the collisions of hard spheres 5 Å across. It's the forward rate alone, in the high-pressure limit, so a small molecule at a reactor's pressure can be far slower, and a surface far faster. The rates aren't checked against measurements, and an error of 10 kJ/mol changes one 8-fold at 300 °C. The methods share their entropies, whose error can be tenfold too, and isn't in the spread.", "200 °C": {"log10_of_the_rate_per_s": {"ωB97M-V": -17.3, "PBE0-D3(BJ)": -17.0, "r²SCAN-D4": -16.3, "ωB97M(2)": -17.5, "CCSD(T)": -17.3}, "spread_across_methods_in_powers_of_ten": 1.2, "in_ωB97M-V": {"set_by": "the saddle", "ΔH_kJ_per_mol": 271, "log10_of_the_prefactor_of_exp(−ΔH/RT)_per_s": 12.6}}, "300 °C": {"log10_of_the_rate_per_s": {"ωB97M-V": -12.0, "PBE0-D3(BJ)": -11.7, "r²SCAN-D4": -11.2, "ωB97M(2)": -12.2, "CCSD(T)": -12.0}, "spread_across_methods_in_powers_of_ten": 1.0, "in_ωB97M-V": {"set_by": "the saddle", "ΔH_kJ_per_mol": 271, "log10_of_the_prefactor_of_exp(−ΔH/RT)_per_s": 12.7}}, "400 °C": {"log10_of_the_rate_per_s": {"ωB97M-V": -8.2, "PBE0-D3(BJ)": -8.0, "r²SCAN-D4": -7.5, "ωB97M(2)": -8.4, "CCSD(T)": -8.2}, "spread_across_methods_in_powers_of_ten": 0.9, "in_ωB97M-V": {"set_by": "the saddle", "ΔH_kJ_per_mol": 271, "log10_of_the_prefactor_of_exp(−ΔH/RT)_per_s": 12.8}}}, "species": [{"species": "P(NEtMe)3", "name": "tris(ethylmethylamino)phosphine", "formula": "C9H24N3P", "spin": "singlet", "starts_relaxed": {"by the learned potential": 48, "by DFT, until clearly higher": 2}, "in_PBE0-D3(BJ)": {"bonds_to_the_centre": [{"ligand": "NEtMe", "count": 1, "distances_Å": {"P–N": 1.736}, "bond_order": 0.83, "relaxed_force_constant_N_per_m": 332, "ligand's_intrinsic_charge_e": -0.31}, {"ligand": "NEtMe", "count": 2, "distances_Å": {"P–N": 1.695}, "bond_order": 0.91, "relaxed_force_constant_N_per_m": 375, "ligand's_intrinsic_charge_e": -0.3}], "angles_degrees": {"N–P–N": [98, 110]}, "centre's_charge_e": {"intrinsic": 0.91, "Bader": 2.1}, "dipole_moment_D": 1.12, "highest_filled_level_eV": -5.63, "orbital_gap_eV": 5.41, "zero_point_energy_kJ_per_mol": 879.4, "entropy_at_298_K_J_per_mol_K": 563, "strongest_harmonic_infrared_bands_[cm⁻¹,km/mol]": [[916, 141], [1022, 283], [2971, 176], [3005, 157], [3124, 149]], "atoms_Å": "P 0.000 0.000 0.000; C -2.407 1.569 -2.797; C -1.078 1.175 -2.179; N -1.197 0.055 -1.256; C -1.367 -1.202 -1.959; H -2.839 0.763 -3.393; H -3.126 1.839 -2.022; H -2.275 2.429 -3.457; H -0.673 2.025 -1.630; H -0.355 0.940 -2.976; H -0.531 -1.417 -2.642; H -2.285 -1.179 -2.550; H -1.445 -2.023 -1.250; C 0.314 -1.455 3.207; C 0.163 -1.985 1.788; N -0.720 -1.210 0.943; C -2.120 -1.277 1.283; H 0.727 -0.444 3.197; H 0.986 -2.092 3.785; H -0.644 -1.423 3.730; H -0.204 -3.019 1.819; H 1.144 -2.009 1.305; H -2.441 -2.324 1.343; H -2.357 -0.800 2.241; H -2.707 -0.788 0.506; C 1.078 3.586 0.850; C 0.808 2.176 1.346; N -0.296 1.527 0.674; C -1.606 2.025 1.014; H 0.220 4.243 1.004; H 1.925 4.022 1.385; H 1.314 3.578 -0.216; H 1.698 1.560 1.187; H 0.628 2.196 2.431; H -1.817 1.915 2.087; H -1.707 3.085 0.761; H -2.362 1.479 0.453"}}, {"species": "P(NHMe)(NEtMe)2", "name": "bis(ethylmethylamino)(methylamino)phosphine", "formula": "C7H20N3P", "spin": "singlet", "starts_relaxed": {"by the learned potential": 40, "by DFT, until clearly higher": 2}, "in_PBE0-D3(BJ)": {"bonds_to_the_centre": [{"ligand": "NHMe", "count": 1, "distances_Å": {"P–N": 1.723}, "bond_order": 0.86, "relaxed_force_constant_N_per_m": 348, "ligand's_intrinsic_charge_e": -0.3}, {"ligand": "NEtMe", "count": 2, "distances_Å": {"P–N": 1.695}, "bond_order": 0.91, "relaxed_force_constant_N_per_m": 383, "ligand's_intrinsic_charge_e": -0.3}], "angles_degrees": {"N–P–N": [96, 97, 112]}, "centre's_charge_e": {"intrinsic": 0.92, "Bader": 2.1}, "dipole_moment_D": 0.91, "highest_filled_level_eV": -5.8, "orbital_gap_eV": 5.6, "zero_point_energy_kJ_per_mol": 732.0, "entropy_at_298_K_J_per_mol_K": 512, "strongest_harmonic_infrared_bands_[cm⁻¹,km/mol]": [[922, 109], [1022, 138], [2998, 161], [3049, 85], [3124, 108]], "atoms_Å": "P 0.000 0.000 0.000; C -0.781 -1.116 -2.331; N 0.095 -0.137 -1.715; H -1.820 -0.836 -2.151; H -0.621 -1.122 -3.411; H -0.643 -2.138 -1.955; H 1.061 -0.277 -1.978; C -2.142 1.666 2.301; C -2.279 0.516 1.314; N -1.546 0.690 0.079; C -2.055 1.708 -0.809; H -2.497 2.607 1.877; H -1.098 1.799 2.594; H -2.726 1.468 3.203; H -3.338 0.362 1.072; H -1.921 -0.406 1.780; H -3.120 1.534 -1.004; H -1.951 2.723 -0.407; H -1.521 1.661 -1.757; C 3.375 1.344 1.383; C 1.861 1.258 1.453; N 1.228 1.169 0.152; C 1.241 2.402 -0.603; H 3.709 2.234 0.847; H 3.783 0.468 0.875; H 3.800 1.389 2.388; H 1.470 2.126 2.007; H 1.574 0.368 2.020; H 2.264 2.721 -0.818; H 0.733 2.257 -1.554; H 0.743 3.217 -0.058"}}, {"species": "C2H4", "name": "ethylene", "formula": "C2H4", "smiles": "C=C", "spin": "singlet"}], "run_times": ["search over shapes, conformers and spins, with the learned potential OrbMol-v2, 3 runs (6 to 37 atoms): 14 to 384 s each on 4 vCPUs (AMD EPYC).", "PBE0-D3(BJ) relaxations and vibrations, in the DFT code, 2 runs (31 to 37 atoms): 164 to 242 s each on 16 vCPUs (AMD EPYC).", "single points in four functionals, with PBE0's charges and bond orders, in the DFT code, 3 runs (31 to 37 atoms): 119 to 441 s each on 16 vCPUs (AMD EPYC, Intel Xeon).", "PBE0-D3(BJ) relaxations and vibrations, in the DFT code (6 atoms): 10 s on 4 vCPUs (AMD EPYC).", "single points in four functionals, with PBE0's charges and bond orders, in the DFT code (6 atoms): 17 s on 4 vCPUs (AMD EPYC).", "CCSD(T) in a triple-zeta basis, and MP2 in a quadruple-zeta one, in the DFT code, 3 runs (31 to 37 atoms): 44 to 98 s each on one H200.", "CCSD(T) in a triple-zeta basis, and MP2 in a quadruple-zeta one, in the DFT code (6 atoms): 5 s on 4 vCPUs (AMD EPYC).", "search for the saddle point, with the learned potential OrbMol-v2 (37 atoms): 1,368 s on 4 vCPUs (AMD EPYC).", "PBE0-D3(BJ) saddle search and vibrations, in the DFT code (37 atoms): 345 s on 16 vCPUs (Intel Xeon)."]}